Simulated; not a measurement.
{"property": "capture of carriers at a defect's level", "host": "germanium", "formula": "Ge", "space_group": "Fd-3m", "defect": "N on a site of Ge next to Si on a site of Ge", "symbol": "N_Ge–Si_Ge", "level": "(+1/0)", "series": ["Capture at the levels of N_Ge–Si_Ge in germanium", "Capture at the (+1/0) level of N_Ge in germanium, alone and with a neighbouring defect", "Capture at the (+1/0) level of Si_Ge in germanium, alone and with a neighbouring defect"], "method": "Every value is calculated by DFT, and not measured, in our plane-wave PAW DFT code. Each is under its method's name: the screened hybrid HSE06; DD-r²SCAN, which is r²SCAN with a share of 1/ε∞ = 0.065 of unscreened exact exchange; the middle-range hybrid HISS; or plain r²SCAN, whose gap is too narrow. The cell has 216 sites, on the measured lattice (at 298 K, doi:10.1107/S0021889875010965), with a shifted 2×2×2 k-mesh and smooth cutoffs centred on 480 eV (HSE06 and HISS) and 510 eV (DD-r²SCAN and r²SCAN). The defect's runs and the band edges take large frozen cores for Ge. Each charge's start came from a search of many sites, shapes and spins in r²SCAN and HSE06, on an earlier build. HSE06 relaxed those starts. To find two states that a downhill path joins, one charge's structure is then given the other charge and relaxed. Each method relaxed both states at those spins, and followed each along the line through the minima, with closed shells kept unpolarised. Lower electronic states were searched for at both minima's structures, and not at the other points. The points take a looser SCF tolerance than the default, which moved a test's energy by under 0.2 meV. Where the carrier leaves its orbital on the defect, the difference of the two curves is extended as a straight line. Levels have Kumagai and Oba's correction (Phys. Rev. B 89, 195205), and count from that method's own band edges. Cross-sections follow Alkauskas, Yan and Van de Walle (Phys. Rev. B 90, 075202), on each method's anharmonic curves. All take HSE06's electron–phonon coupling with the bands within 26 meV of the edge, uncorrected for the cell's charge, and a point charge's Sommerfeld factor at HSE06's harmonic mean mass. That analysis is by our own code. There is no spin–orbit coupling, dispersion term, vibrational entropy or narrowing of the gap by vibrations.", "lab_check": {"result": "This kind missed most of the marks that were set before it was compared with measurements. Only its levels passed. The figures are HSE06's, mostly for Si, Ge and GaN, and no gate oxide or silicon nitride was checked.", "levels": "Passed in HSE06 and DD-r²SCAN, and missed in the other two. 55 of 57 were found, and missed by 0.13 eV on average (10% of the gap), and by up to 0.67. DD-r²SCAN's missed by 0.13, HISS's by 0.18 and r²SCAN's by 0.28. Differences within a host missed by 0.14 eV, which is 90% of their mean size, though those over 0.2 eV had the right sign in 93% of pairs. The only three in oxides (Ga₂O₃ and ZnO) were all about 0.4 eV too shallow (34 to 71% of their depth). HSE06's gaps of GaN and AlN are 8% too narrow, and the other hybrids' 5 to 16% too wide. Oxides' gaps may be further off.", "relaxation_energies": "Missed. 20 were too large by 0.17 eV on average (53% of the measured mean), as an offset and not a factor, and the other hybrids' were larger still. In GaN about 0.07 eV of that comes from how the measured ones are defined. Changes within a host were good to 28%, and those over 0.1 eV had the right sign in 96% of pairs. Ten phonon energies were 37% too low, largely as they leave out the ions beyond the cell.", "light": "Missed. All 16 energies were too low, by 0.45 eV on average (17%; DD-r²SCAN's missed by 12% and HISS's by 11%) and by up to 1.3 in ZnO, though changes over 0.2 eV within a host all had the right sign. Ten widths in GaN were within 11% on average, but their order was unreliable.", "cross_sections": "Missed badly. 30 of 44 got a value. The 16 that release under three times their relaxation energy were off by a median factor of 10, and by up to 10⁵. The other 14 were off by a median factor of about 6,000, and by up to 10¹⁰ or more, nearly all too low, as were all 7 at attractive centres.", "barriers": "Missed. The cross-sections' own had a value for only 11, which missed by 0.02 eV on average, or as much as their size. Of the 16 classical barriers on the curves, 8 were under 0.1 eV, and the rest were 0.12 to 2.3 eV. So a high barrier or a small cross-section here doesn't show that the real capture is slow."}, "known_error": "A random sample, of 69 levels of 25 defects, was repeated in HSE06 in a cell about twice as large, at one k-point. In gaps over 2 eV the levels moved by 0.3% of the gap on average, the relaxation energies by 1.5% of their mean and the barriers by 5% of theirs. In narrower gaps those were 1.3%, 7% and 27%, the last mostly in a few cases. Cross-sections typically moved under twofold, but at worst by over 10⁵ (in Ge). By the later, fuller set of those repeats, about one in nine distances between the minima, and one in seven Huang–Rhys factors, moved by 10% or more. Searching 26 crossings in all coordinates changed their barriers by about 20% of their mean, and lowered 5 by over 0.1 eV. In a small cell, VASP's HSE06 repeated 172 sums of the two relaxation energies to 0.3% of their mean in the wider gaps, and to 0.5% in the narrower. In one more it ended in another electronic state, and was 55% higher. A barrier that rests on an extended curve is rough. Searching 61 defects again, with three times the random moves, found a lower state at 7 of their 183 stable charges (4%).", "definitions": "Q is the mass-weighted distance along the straight line from the higher charge's minimum (x = 0) to the lower's (x = 1). A charge's relaxation energy is its energy at the other's structure above its own minimum. Its phonon energy is from the cell's curvature along Q about that minimum, and its Huang–Rhys factor counts the phonons in its relaxation. A barrier on the curves is the least classical energy at which the two states meet, with the carrier at its band's edge. Tunnelling or a crossing off the line can make a real activation energy far lower, and a repulsive centre's field adds to it. Marcus's is (released − λ)²/4λ, for the mean relaxation energy λ, where the two are within twofold. A capture is inverted if it releases more than the final charge's relaxation energy. Light's energies are vertical ones, between the level and that band's edge. They're given where they lie in the gap and both charges keep the carrier on the defect, and don't show that it glows. A width is at half height, for a Gaussian. It takes one vibration along the line for all those in the cell, and so is narrower than they would give wherever soft and stiff ones both take part. A cross-section is for direct capture by many phonons alone, into one final structure, and is the coefficient over √(3kT/m), with the density-of-states mass. It leaves out capture through excited or hydrogen-like states, other vibrations, Auger capture and light, so a real one can be far larger. The carrier is taken to be in its band, though many oxides trap holes by themselves. A host's atom between the sites, with an empty site beside it, has sometimes just swung aside by about 1 Å, with its bonds whole. A small v is a vacancy.", "notes_with_values_in_HSE06_unless_they_name_another_method": ["Some of these results are doubtful; see the notes after them."], "band_gap_eV": {"HSE06": 0.79, "DD-r²SCAN": 0.7, "HISS": 1.06, "r²SCAN": 0.45}, "level_above_valence_band_eV": {"HSE06": 0.12, "DD-r²SCAN": -0.01, "HISS": 0.11, "r²SCAN": -0.09}, "distance_between_the_minima_u½Å": {"HSE06": 5.92, "DD-r²SCAN": 5.9, "HISS": 6.48, "r²SCAN": 5.67}, "longest_move_of_an_atom_Å": {"HSE06": 0.55, "DD-r²SCAN": 0.56, "HISS": 0.59, "r²SCAN": 0.55}, "states": [{"charge": 1, "net_spin_μB": 0, "structure_in_HSE06": "One Si lies 0.44 Å from a 4-fold site of Ge, with 1 N at 1.91 Å and 3 Ge at 2.47 Å. One N lies on a 4-fold site of Ge, with 1 Si at 1.91 Å and 3 Ge at 2.16 Å. Those two atoms are 1.91 Å apart.", "relaxation_energy_eV": {"HSE06": 0.35, "DD-r²SCAN": 0.25, "HISS": 0.31, "r²SCAN": 0.2}, "phonon_energy_meV": {"HSE06": 20, "DD-r²SCAN": 18, "HISS": 19, "r²SCAN": 18}, "Huang_Rhys_factor": {"HSE06": 18.0, "DD-r²SCAN": 14.0, "HISS": 16.0, "r²SCAN": 11.0}}, {"charge": 0, "net_spin_μB": 1, "structure_in_HSE06": "One Si lies 0.45 Å from a 4-fold site of Ge, with 1 N at 1.79 Å and 3 Ge at 2.42 to 2.49 Å. One N lies 0.59 Å from a 4-fold site of Ge, with 1 Si at 1.79 Å and 2 Ge at 1.98 Å. Those two atoms are 1.79 Å apart.", "relaxation_energy_eV": {"HSE06": 0.2, "DD-r²SCAN": 0.23, "HISS": 0.45, "r²SCAN": 0.16}, "phonon_energy_meV": {"HSE06": 12, "DD-r²SCAN": 13, "HISS": 14, "r²SCAN": 12}, "Huang_Rhys_factor": {"HSE06": 16.0, "DD-r²SCAN": 18.0, "HISS": 31.0, "r²SCAN": 13.0}}], "electron_capture": {"reaction": "N_Ge–Si_Ge(+1) + e⁻ → N_Ge–Si_Ge(0)", "centre": "attractive", "energy_released_eV": {"HSE06": 0.68, "DD-r²SCAN": 0.72, "HISS": 0.96, "r²SCAN": 0.54}, "barrier_on_the_curves_eV": {"HSE06": "not found, as the level stops moving", "DD-r²SCAN": "not found, as the level stops moving", "HISS": "not found, as the level stops moving", "r²SCAN": "not found, as the level stops moving"}, "Marcus's_barrier_eV": {"HSE06": 0.15, "DD-r²SCAN": 0.23, "HISS": 0.22, "r²SCAN": 0.19}, "emitted_light_eV": {"HSE06": 0.48, "DD-r²SCAN": 0.49, "HISS": 0.51, "r²SCAN": 0.38}, "no_cross_section": "The curves give none."}, "hole_capture": {"reaction": "N_Ge–Si_Ge(0) + h⁺ → N_Ge–Si_Ge(+1)", "centre": "neutral", "energy_released_eV": {"HSE06": 0.12, "DD-r²SCAN": -0.01, "HISS": 0.11, "r²SCAN": -0.09}, "barrier_on_the_curves_eV": {"HSE06": 0.09, "DD-r²SCAN": 0.14, "HISS": 0.11, "r²SCAN": 0.15}, "Marcus's_barrier_eV": {"HSE06": 0.02, "DD-r²SCAN": 0.07, "HISS": 0.05, "r²SCAN": 0.1}, "absorbed_light_that_frees_the_carrier_eV": {"HSE06": 0.31, "DD-r²SCAN": 0.22, "HISS": 0.55, "r²SCAN": 0.06}, "direct_multiphonon_cross_section_at_300_K_cm²": {"HSE06": 1.3e-16, "DD-r²SCAN": 1.2e-17, "HISS": 1.3e-16, "r²SCAN": 5.3e-18}, "its_range_among_the_hybrids_in_decades": 1.0, "in_HSE06": {"coupling_eV_per_u½Å": 0.0064, "coupling_taken_at": "N_Ge–Si_Ge(+1)", "Sommerfeld_factor_at_300_K": 1.0, "coefficient_at_300_K_cm³_per_s": 2.5e-09, "cross_section_cm²": {"150 K": 9.3e-18, "450 K": 2.8e-16}, "its_activation_energy_near_300_K_eV": 0.06}}, "agreement_between_methods": {"the_level_lies": {"in the gap's lower half": "HSE06 and HISS", "outside the gap": "DD-r²SCAN and r²SCAN"}, "the_electron's_capture_is": {"inverted": "HSE06, DD-r²SCAN, HISS and r²SCAN"}, "the_hole's_capture_is": {"not inverted": "HSE06, DD-r²SCAN, HISS and r²SCAN"}, "range_of_λ_among_the_hybrids_as_percent_of_its_mean": 45}, "atoms_in_HSE06": {"orbital_that_takes_the_carrier": "By Löwdin's projections at x = 0.4 and one k-point, which can make like atoms differ, it has 29% on Ge3 (mostly p) and 12% on N1 (mostly s), and 17% on the half of the atoms that is furthest from the defect.", "bonds_and_near_distances_that_change_most_Å_from_+1_to_0": ["Ge3–N1 2.164 → 3.073", "Ge2–N1 2.164 → 1.983", "Ge1–N1 2.164 → 1.983", "Si1–N1 1.907 → 1.791", "Ge8–Ge3 2.520 → 2.438", "Ge7–Ge3 2.505 → 2.439"], "columns": "atom | place at x = 0, in Å from the defect's middle | move to x = 1, in Å | moments at x = 0 and 1, in μB", "nearest_atoms": ["Si1 | 0.55 -0.55 0.55 | 0.09 0.14 0.09 | 0.00 0.01", "N1 | -0.55 0.55 -0.55 | 0.31 0.33 0.31 | 0.00 0.08", "Ge1 | 0.64 1.83 -1.83 | 0.04 0.04 0.14 | 0.00 0.01", "Ge2 | -1.83 1.83 0.64 | 0.14 0.04 0.04 | 0.00 0.01", "Ge3 | -1.83 -0.64 -1.83 | -0.23 -0.18 -0.23 | 0.00 0.44", "Ge4 | 2.09 0.61 2.09 | 0.09 0.01 0.09 | 0.00 0.00", "Ge5 | -0.61 -2.09 2.09 | 0.02 0.05 -0.03 | 0.00 0.00", "Ge6 | 2.09 -2.09 -0.61 | -0.03 0.05 0.02 | 0.00 0.00", "Ge7 | -0.57 -2.16 -3.38 | -0.07 -0.07 -0.08 | 0.00 0.05", "Ge8 | -3.36 0.64 -3.36 | -0.11 -0.07 -0.11 | 0.00 0.05"]}, "curves_in_HSE06": {"columns": "x | Q in u½Å | the cell's energy in eV above its own minimum, of N_Ge–Si_Ge(+1) | of N_Ge–Si_Ge(0). Brackets mark a point that the curve leaves out, as one charge's electrons are changing their state there or before it, and a dash one that wasn't obtained.", "points": ["-0.68 | -4.00 | 2.659 | 2.770", "-0.60 | -3.56 | 1.778 | 1.909", "-0.39 | -2.31 | 0.480 | 0.653", "0.00 | 0.00 | 0.000 | 0.197", "0.20 | 1.18 | 0.044 | 0.194", "0.40 | 2.37 | 0.129 | 0.159", "0.60 | 3.55 | 0.216 | 0.086", "0.80 | 4.73 | 0.290 | 0.024", "1.00 | 5.92 | 0.352 | 0.000", "1.49 | 8.85 | 0.586 | 0.174", "1.91 | 11.28 | 1.001 | 0.609", "2.36 | 13.98 | 1.737 | 1.391", "2.87 | 16.96 | 2.872 | 2.589"]}, "repeats": {"HSE06_in_64_sites_at_one_k_point": {"level_above_valence_band_eV": -0.01, "distance_u½Å": 5.29, "relaxation_energies_eV": [0.25, 0.15], "barriers_eV": {"electron": "not found, as the level stops moving", "hole": 0.11}}, "HSE06_in_440_sites_at_one_k_point": {"level_above_valence_band_eV": 0.14, "distance_u½Å": 6.13, "relaxation_energies_eV": [0.33, 0.23], "barriers_eV": {"electron": "not found, as the level stops moving", "hole": 0.09}, "cross_sections_at_300_K_cm²": {"hole": 2.3e-16}}}, "host_crystal": {"primitive_cell_Å": ["0.0000 2.8289 -2.8289", "-2.8285 -2.8288 0.0000", "0.0000 2.8289 2.8289"], "supercell_matrix": [[3, 6, 3], [3, 0, 3], [3, 0, -3]], "nearest_image_Å": 17, "means_over_directions_in_HSE06": {"optical_permittivity": 15.36, "static_permittivity": 15.4}, "masses_of_one_band_and_valley_in_HSE06": {"electron": {"density_of_states": 0.21, "harmonic_mean": 0.12}, "hole": {"density_of_states": 0.39, "harmonic_mean": 0.077}}}, "notes_on_the_results": {"notes_with_values_in_HSE06_unless_they_name_another_method": ["At the other charge's structure N_Ge–Si_Ge(+1) has a lower electronic state than the one whose values are given: by 0.08 eV in DD-r²SCAN (net spin 0.5 μB) and 0.06 eV in r²SCAN (net spin 0.4 μB).", "In HSE06, DD-r²SCAN, HISS and r²SCAN the level stops moving along the line before it reaches the conduction band. An excited state, which an extended curve may follow, or other motions could still take it there, so this doesn't show that electrons are captured slowly.", "In HSE06, DD-r²SCAN, HISS and r²SCAN the carrier moves to other atoms on the way to the conduction band, and the curves follow it. Its first orbital might still reach the band.", "In DD-r²SCAN and r²SCAN the level lies outside the gap, so one of the two charges would give up its carrier to a band."]}, "run_times": ["HSE06 relaxation and search for lower electronic states in our DFT code, 3 runs (216 atoms): 38 to 59 s each on one H200.", "HSE06 in our DFT code: both charges' relaxations, the points of both curves, and the searches for lower electronic states, 3 runs (64 to 440 atoms): 94 to 940 s each on one H200.", "HSE06 relaxation of the perfect supercell, and band edges in the primitive cell, in our DFT code, 3 runs (64 to 440 atoms): 15 to 34 s each on one H200.", "HSE06 electron–phonon couplings with the band edges in our DFT code, 2 runs (216 to 440 atoms): 167 to 696 s each on one H200.", "DD-r²SCAN in our DFT code: both charges' relaxations, the points of both curves, and the searches for lower electronic states (216 atoms): 785 s on one H200.", "DD-r²SCAN relaxation of the perfect supercell, and band edges in the primitive cell, in our DFT code (216 atoms): 24 s on one H200.", "HISS in our DFT code: both charges' relaxations, the points of both curves, and the searches for lower electronic states (216 atoms): 672 s on one H200.", "HISS relaxation of the perfect supercell, and band edges in the primitive cell, in our DFT code (216 atoms): 38 s on one H200.", "r²SCAN in our DFT code: both charges' relaxations, the points of both curves, and the searches for lower electronic states (216 atoms): 4,532 s on 32 vCPUs (AMD EPYC).", "r²SCAN relaxation of the perfect supercell, and band edges in the primitive cell, in our DFT code (216 atoms): 76 s on 32 vCPUs (AMD EPYC)."]}